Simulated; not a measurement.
{"formula": "SnS2", "space_group": "P-3m1", "property": "phonon spectrum", "method": {"name": "harmonic phonons by finite displacements in r²SCAN+rVV10", "program": "The DFT code for the forces and phonopy 4.13 for the interpolation, with our own scripts for the force constants and sums", "known_error": "In our tests of r²SCAN on insulators without moments, the highest optical frequency at Γ, without any longitudinal shift, was typically 1.3% from the measured one (91 crystals) and the entropy at 298 K 1.2% (62), with nine in ten within about 6 and 4%, but one soft polar mode was 30% too low."}, "notes": ["The force constants are from frozen waves at 14 distinct wavevectors, on a superlattice that is at least 17 Å across.", "The LO–TO splitting is from Born charges and ε∞ found by perturbation theory with r²SCAN.", "The optical frequencies at Γ are without the shift of the longitudinal modes.", "The sums over the modes are given whether or not the crystal survives to each temperature, and leave out anharmonicity and thermal expansion.", "An instability between the calculated wavevectors could be missed, as could a weak one to a uniform strain.", "The Debye temperature is that of a Debye spectrum with the same mean frequency, and can lie far from the usual one, which rests on the sound waves.", "The dispersion's lines are in the reciprocal axes of the conventional cell, and run from Γ up to the wave that doubles the primitive cell. A point with * is interpolated, which is least sure for the lowest branches, and can make a real mode imaginary. At ζ = 0 the longitudinal modes have their shift for that direction.", "The values leave out spin–orbit coupling.", "The remaining notes are on the crystal's structure and ground state.", "The gap in r²SCAN+rVV10 is typically 20 to 30% too narrow, by our tests."], "values": {"has_imaginary_modes": false, "highest_frequency_cm-1": 362, "optical_frequencies_at_gamma_cm-1": [208, 208, 210, 210, 318, 344], "highest_longitudinal_frequency_at_gamma_cm-1": 359, "frequencies_at_zone_boundary_cm-1": {"A": [27, 27, 45, 200, 200, 217, 217, 312, 362], "L": [75, 98, 173, 202, 246, 256, 284, 311, 316], "M": [76, 99, 174, 186, 252, 262, 290, 307, 316]}, "dispersion_cm-1": {"(ζ, 0, 0)": {"ζ = 0": [0, 0, 0, 208, 210, 210, 313, 318, 344], "ζ = 1/8*": [23, 38, 71, 200, 224, 229, 305, 322, 331], "ζ = 1/4*": [48, 70, 129, 194, 239, 259, 292, 306, 324], "ζ = 3/8*": [68, 91, 165, 189, 249, 267, 284, 304, 320], "ζ = 1/2": [76, 99, 174, 186, 252, 262, 290, 307, 316]}, "(ζ, ζ, 0)": {"ζ = 0": [0, 0, 0, 208, 210, 210, 313, 318, 344], "ζ = 1/6": [54, 94, 134, 210, 236, 261, 298, 304, 315], "ζ = 1/4*": [71, 125, 156, 226, 255, 258, 293, 305, 307], "ζ = 1/3": [72, 147, 147, 243, 259, 259, 286, 305, 305], "ζ = 1/2": [76, 99, 174, 186, 252, 262, 290, 307, 316]}, "(0, 0, ζ)": {"ζ = 0": [0, 0, 0, 208, 208, 210, 210, 318, 359], "ζ = 1/8*": [9, 9, 18, 205, 205, 213, 213, 317, 359], "ζ = 1/4*": [18, 18, 32, 202, 202, 216, 216, 316, 360], "ζ = 3/8*": [24, 24, 42, 200, 200, 217, 217, 313, 362], "ζ = 1/2": [27, 27, 45, 200, 200, 217, 217, 312, 362]}}, "density_of_states": {"bin_width_cm-1": 20, "percent_of_modes": [0, 2, 4, 9, 4, 4, 3, 5, 3, 2, 7, 7, 11, 7, 10, 19, 3, 1, 0]}, "mean_frequency_cm-1": 213, "mean_frequency_by_element_cm-1": {"Sn": 138, "S": 250}, "debye_temperature_of_the_mean_frequency_K": 408, "widest_gap_cm-1": 12, "branch_groups": [{"branches": 3, "range_cm-1": [0, 174], "kinetic_energy_percent": {"Sn": 79, "S": 21}}, {"branches": 6, "range_cm-1": [186, 362], "kinetic_energy_percent": {"S": 89, "Sn": 11}}], "zero_point_energy_meV_per_atom": 39.6, "vibrational_free_energy_meV_per_atom": {"50 K": 39, "100 K": 36, "200 K": 21, "298 K": -5, "600 K": -124, "1000 K": -341}, "vibrational_entropy_J_per_K_mol_atoms": {"50 K": 3.0, "100 K": 8.9, "200 K": 20.4, "298 K": 29.0, "600 K": 45.5, "1000 K": 58.0}, "isochoric_heat_capacity_J_per_K_mol_atoms": {"50 K": 5.1, "100 K": 12.5, "200 K": 20.2, "298 K": 22.6, "600 K": 24.3, "1000 K": 24.7}, "isochoric_specific_heat_at_298_K_J_per_g_K": 0.37, "mean_on_site_force_constant_N_per_m": {"Sn": 181, "S": 127}, "rms_displacement_along_one_axis_at_298_K_Å": {"Sn": 0.1, "S": 0.101}, "rms_displacement_along_one_axis_at_0_K_Å": {"Sn": 0.039, "S": 0.051}, "rms_displacement_by_axis_at_298_K_Å": {"Sn": {"c": 0.132, "perpendicular to c": 0.08}, "S": {"c": 0.112, "perpendicular to c": 0.094}}}, "measured": ["The measured heat capacity is 23.37 J/(K·mol of atoms), at 298 K (assessed by Robie and Hemingway, U.S. Geological Survey Bulletin 2131, 1995).", "The measured standard entropy is 29.17 J/(K·mol of atoms), at 298 K (assessed by Robie and Hemingway, U.S. Geological Survey Bulletin 2131, 1995).", "The measured highest infrared-active phonon that isn't an LO mode is 339 cm⁻¹, at room temperature, by far-infrared reflectivity, on a single crystal (Mitrinovic, Fizika, 1978).", "A measured heat capacity is at constant pressure, and so tends to lie above one at constant volume. It also includes any share of the spins and of the conduction electrons.", "A measured entropy includes any share of the spins and of the conduction electrons, and what expansion adds, which a value at a fixed volume leaves out.", "A measured frequency includes anharmonicity, which a harmonic one leaves out, and a mode that the measurement doesn't see can lie higher.", "Measured: heat capacity 70.12 J/(mol K) (298 K).", "Measured: heat capacity 70.1 J/(mol K) (298.15 K).", "Measured: standard entropy 87.4 J/(mol K) (hexagonal, 298 K).", "Measured: standard entropy 87.4 J/(mol K) (hexagonal, 298.15 K)."], "structure": {"cell": {"a": 3.661, "c": 5.965}, "sites": [["Sn", "1a", 0, 0, 0], ["S", "2d", "1/3", "2/3", 0.2455]], "relaxed_in": "r²SCAN+rVV10", "starting_structure": "a calculated one from the Materials Project"}, "ground_state": {"method": "r²SCAN+rVV10", "program": "dft", "energy_above_hull_meV_per_atom": 0, "magnetic_order": "none"}, "notes_on_the_results": {"notes": ["The zone's boundary is listed only where a wave doubles the cell. The softest mode there has 68% of its kinetic energy on Sn and 32% on S, and moves the atoms mostly perpendicular to c."]}, "run_times": {"this_property": ["r²SCAN+rVV10 single point, 5 runs (3 atoms, 576 k-points): 10 to 43 s each on 4 vCPUs (AMD EPYC), summing to 2.5 min.", "r²SCAN+rVV10 single point, 44 runs: from 15 s (6 atoms, 288 k-points) to 90 s (18 atoms, 96 k-points) on 16 vCPUs, summing to 33 min.", "r²SCAN DFPT permittivity and Born charges with their ground state (3 atoms, 243 k-points, 400-point k-mesh for the field's response in a reduced basis): 43 s on 4 vCPUs (AMD EPYC).", "phonopy, phonon spectrum and thermal properties from given force constants (3 atoms): 1 s on 4 vCPUs (AMD EPYC).", "phonopy, phonon density of states from given force constants (3 atoms): 1 s on 4 vCPUs (AMD EPYC).", "phonopy, phonon dispersion from given force constants (3 atoms): 2 s on 4 vCPUs (AMD EPYC).", "Together these used 8.9 vCPU-hours."]}}